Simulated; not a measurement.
{"formula": "(N2H6)(C2O2N8)", "space_group": "P-1", "property": "band gap under pressure", "method": {"name": "r²SCAN+rVV10, from cells of slightly less and more volume with the shape and atoms relaxed, at 0 K", "program": "dft", "known_error": "In our tests of r²SCAN on nine mostly stiff crystals without moments, the gap's dE/d ln V was on average 1.0 eV from the measured one and its dE/dP 7 meV per GPa, though a soft crystal's error per GPa can be many times that."}, "notes": ["Its molecules, chains or layers are only weakly bound to one another, so the modulus, and any slope per GPa, is rough.", "The remaining notes are on the crystal's structure and ground state.", "In a crystal of molecules, the gap in r²SCAN+rVV10 was typically 35 to 45% narrower than by G₀W₀ in our tests."], "structure": {"cell": {"a": 4.753, "b": 5.79, "c": 6.663, "alpha": 97.56, "beta": 91.82, "gamma": 110}, "sites": [["C", "2i", 0.0792, 0.4172, 0.0118], ["H", "2i", 0.2298, 0.7827, 0.449], ["H", "2i", 0.3992, 0.2072, 0.5655], ["H", "2i", 0.4822, 0.8547, 0.665], ["O", "2i", 0.1283, 0.2871, 0.6606], ["N", "2i", 0.1652, 0.2892, 0.8554], ["N", "2i", 0.177, 0.366, 0.1844], ["N", "2i", 0.3156, 0.159, 0.9312], ["N", "2i", 0.3201, 0.2089, 0.1287], ["N", "2i", 0.453, 0.8704, 0.5107]], "relaxed_in": "r²SCAN+rVV10", "starting_structure": "a measured one from the Crystallography Open Database"}, "values": {"gap_slope_with_pressure_meV_per_GPa": -122, "gap_slope_with_log_volume_eV": 2.39, "least_direct_gap_slope_with_log_volume_eV": 2.15, "hydrostatic_bulk_modulus_GPa": 19.5}, "ground_state": {"method": "r²SCAN+rVV10", "program": "dft", "energy_above_hull_meV_per_atom": 458, "band_gap_eV": 3.5, "magnetic_order": "none"}, "notes_on_the_results": {"notes": ["With 2% less and more volume (steps of 0.02 in ln V), and the shape and atoms relaxed, the pressure changes by +0.44 and −0.34 GPa, which is a bulk modulus of 19.5 GPa. Each 1% of volume changes a by 0.12%, b by 0.39% and c by 0.41%, and the angles too.", "The r²SCAN+rVV10 gap changes by −47 meV when squeezed and by +49 meV when stretched, so dE/d ln V is 2.39 eV and dE/dP is −122.5 meV per GPa.", "The least direct gap changes by −40 meV when squeezed and by +46 meV when stretched, so its dE/d ln V is 2.15 eV and its dE/dP is −110.2 meV per GPa."]}, "run_times": {"this_property": ["r²SCAN+rVV10 relaxation in a fixed cell, 11 runs (20 atoms, 240 k-points): from 12 s (1 step) to 73 s (7 steps) on 16 vCPUs, summing to 5.6 min.", "r²SCAN+rVV10 single point with band energies, 3 runs (20 atoms, 60 k-points, bands at 107 k-points): 4 to 6 s each on 16 vCPUs (AMD EPYC), summing to 15 s.", "Together these used 93 vCPU-minutes."]}}